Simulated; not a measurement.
{"formula": "Pb2MgPuO6", "space_group": "P2_1/c", "property": "orbital make-up of the electronic states", "method": {"name": "r²SCAN+U (U = 1 eV on Pu), with Löwdin's projections of the states", "program": "dft", "known_error": "We haven't tested it with a U on an f shell, and without a U another choice of orbitals often changes a share by 10 to 60% of itself, and typically moves a centre by 0.1 eV, or by 0.3 for an early metal's d and 0.7 for a metal's p."}, "notes": ["The DFT code projects the states on free atoms' orbitals, made orthogonal by Löwdin's method, and our own script averages over energy, so counts and shares are approximate.", "A shell's centre is the mean energy of the middle 80% of its filled states, over all its element's atoms, and its marks are the means around their 10% and 90% points. Its count includes its share of the bonds, so a formally empty shell has one too.", "What a shell has below the lowest energy that is counted, as in the 2s bands of N, O and F, is left out, so its count can be short.", "Energies are from the valence-band top, and states are counted down to −12 eV, or −17 for Pb 6s. A shell may have gaps between its marks, so its centre is a mean and needn't be a level. Weight in a distant band can pull a mark far out, and the centre too.", "The U lowers the filled states of the shell that it acts on and raises the empty ones, so these figures depend on its size.", "In reality the 5f states of Pu are much changed by spin–orbit coupling and by correlation, which are left out, so their figures are only a rough guide.", "The shares of the highest filled and the lowest empty state are means over any states that are degenerate with them. Those within 0.3 eV can differ, since a flatter band nearby can outweigh that state.", "The rest of the states lies in shells that aren't named, such as most elements' outer s, or in no orbital, as between the atoms. Most metals' empty p shells aren't projected on, so their neighbours' counts and shares take in part of that weight.", "The d shell of Pu is wide enough to take in part of the neighbours' states, so its weight in the filled states can be too high.", "These states are calculated without spin–orbit coupling, which would split Pb 6p.", "The remaining notes are on the crystal's structure and ground state.", "r²SCAN+U can choose the wrong magnetic order, or give one to a crystal that really has none."], "caution": "The crystal's structure or ground state is in some doubt; see the notes after the results.", "values": {"filled_shells": {"Pb 6s": {"electrons_per_atom": 1.8, "centre_eV": -5.75, "lower_mark_eV": -7.6, "upper_mark_eV": -0.8}, "Pb 6p": {"electrons_per_atom": 0.9, "centre_eV": -3.33, "lower_mark_eV": -4.8, "upper_mark_eV": -1.3}, "Pu 6d": {"electrons_per_atom": 1.7, "centre_eV": -4.61, "lower_mark_eV": -7.5, "upper_mark_eV": -2.6}, "Pu 5f": {"electrons_per_atom": 4.7, "centre_eV": -2.28, "lower_mark_eV": -3.7, "upper_mark_eV": -0.7}, "O 2p": {"electrons_per_atom": 4.8, "centre_eV": -2.74, "lower_mark_eV": -4.8, "upper_mark_eV": -1.1}}, "shares_within_0.3_eV_of_the_valence_band_top_percent": {"O 2p": 58, "Pu 5f": 26, "Pb 6s": 10, "Pb 6p": 3, "the rest": 3}, "shares_within_0.3_eV_of_the_conduction_band_bottom_percent": {"Pu 5f": 77, "O 2p": 18, "Pb 6p": 2, "the rest": 2}, "shares_of_the_highest_filled_state_percent": {"O 2p": 66, "Pb 6s": 15, "Pu 5f": 13, "Pb 6p": 3, "the rest": 2}, "shares_of_the_lowest_empty_state_percent": {"Pu 5f": 83, "O 2p": 12, "Pb 6p": 4, "the rest": 2}, "other_spins_edge_below_the_valence_band_top_eV": 0.09, "other_spins_edge_above_the_conduction_band_bottom_eV": 0.64, "top_and_bottom_have_opposite_spins": false}, "structure": {"cell": {"a": 5.759, "b": 5.735, "c": 10.179, "beta": 123.17}, "sites": [["Pb", "4e", 0.2112, 0.0427, 0.7375], ["Mg", "2a", 0, 0, 0], ["Pu", "2d", 0.5, 0, 0.5], ["O", "4e", 0.1829, 0.025, 0.2444], ["O", "4e", 0.2135, 0.6953, 0.0133], ["O", "4e", 0.3254, 0.2213, 0.0223]], "relaxed_in": "r²SCAN+U (U = 1 eV on Pu)", "starting_structure": "a calculated one from the Alexandria database"}, "ground_state": {"method": "r²SCAN+U", "program": "dft", "energy_above_hull_meV_per_atom": 136, "magnetic_order": "ferromagnetic", "kind_of_order_is_decided_in_this_method": false}, "notes_on_the_results": {"notes": ["The remaining notes are on the crystal's structure and ground state.", "The ground state's moments on plutonium are the spins alone, without the orbital moments that spin–orbit coupling brings. The real moments on plutonium, and their order, may be quite different, or they may vanish.", "The magnetic order is undecided, since the lowest states are too close to rank with confidence.", "The electrons with a U may settle in several states, and this is the lowest that a search found in this cell."]}, "run_times": {"this_property": ["r²SCAN+U single point with density of states (20 atoms, 75 k-points, 700-point k-mesh for the density of states, spin-polarised): 1.8 min on 16 vCPUs (Intel Xeon)."]}}